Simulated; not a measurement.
{"series": "ScCp3* → ScCp2* + (Cp)* (Cp is cyclopentadienyl, C5H5), on the clean faces of conductors", "what_changes": "the face", "about": "These values are gathered from the members' own records, and the series may have further members that aren't given here. A pair of members is compared in the methods that have both. The methods disagree on it if two put it in opposite orders, each by more than any stated margin, and it's otherwise too close to tell if one is within that margin. Signs are counted likewise. A percentage is null where the mean size is within the margin. Agreement between methods doesn't show that they're right.", "quantities": [{"quantity": "the reaction's energy, in eV", "methods_and_checks": ["Plane-wave PAW DFT. rev-vdW-DF2 made the structures and vibrations, from starts that learned potentials proposed, and r²SCAN+rVV10, optB88-vdW and RPBE are single points on those structures. optB88-vdW is close kin to rev-vdW-DF2, so their agreement shows little, and RPBE has no dispersion, so it binds large fragments too weakly. A star marks what is adsorbed. Each fragment is alone in its cell on a clean face, where a film that grows is crowded and rough. Energies are electronic, with no zero-point energy unless they say so. Against 9 binding energies of H, O and small molecules on Ru, Rh and Ir, derived from measurements, the mean absolute error was 0.33 eV (29% of the mean size) in rev-vdW-DF2, 0.49 (43%) in r²SCAN+rVV10, 0.33 (29%) in optB88-vdW and 0.29 (25%) in RPBE. In rev-vdW-DF2, all of them were too strong. RPBE's error is mostly that of NH₃ and two alkanes, which it binds too weakly or not at all. In rev-vdW-DF2, 7 differences between them of over 0.2 eV (0.61 on average) were 25% off, and 100% had the right sign. So rev-vdW-DF2 missed our pass mark (0.2 eV and 25%, with differences under 50% off and 85% right in sign). Trends between faces are barely tested. No measured case had a halogen, a precursor or a large ligand, or was on Mo or a compound. In all 26 whole reactions that were checked against tabulated enthalpies (of metal halides, carbonyls and RuO₄), all four methods put the way from the gaseous precursor to the film too far uphill, by a mean 1.6 to 1.9 eV a molecule (47% to 57% of the mean size). Their spread doesn't show this error, and how it's shared among the steps is unknown."], "members": [{"member": "Al₃Sc(111)", "note": "ScCp3* is taken as it lands from the gas, with no full bond from its Sc to the slab. A form with one may be much lower, and may be the one in which it lands on another face.", "rev-vdW-DF2": -0.88, "r²SCAN+rVV10": -0.83, "optB88-vdW": -0.79, "RPBE": -0.26}, {"member": "ScSi(010)", "note": "ScCp3* is taken as it lands from the gas, with no full bond from its Sc to the slab. A form with one may be much lower, and may be the one in which it lands on another face. ScCp3* has a ring that lies on the slab, and holds its Sc by only one carbon, so it's well on the way to splitting.", "rev-vdW-DF2": -1.1, "r²SCAN+rVV10": -1.13, "optB88-vdW": -1.05, "RPBE": -1.09}], "agreement": {"margin": 0.05, "all methods but RPBE": {"on_each_member's_sign": {"agree": 2, "disagree": 0}, "on_each_pair's_order": {"agree": 1, "disagree": 0}}, "all methods": {"on_each_member's_sign": {"agree": 2, "disagree": 0}, "on_each_pair's_order": {"agree": 1, "disagree": 0}}, "r²SCAN+rVV10 against rev-vdW-DF2": {"on_each_member's_sign": {"agree": 2, "disagree": 0}, "on_each_pair's_order": {"agree": 1, "disagree": 0}, "mean_difference": 0.01, "mean_absolute_difference_as_percent_of_the_mean_size": 4.0, "mean_absolute_difference_in_changes_between_members_as_percent_of_their_mean_size": 36.4}, "optB88-vdW against rev-vdW-DF2": {"on_each_member's_sign": {"agree": 2, "disagree": 0}, "on_each_pair's_order": {"agree": 1, "disagree": 0}, "mean_difference": 0.07, "mean_absolute_difference_as_percent_of_the_mean_size": 7.1, "mean_absolute_difference_in_changes_between_members_as_percent_of_their_mean_size": 18.2}, "RPBE against rev-vdW-DF2": {"on_each_member's_sign": {"agree": 2, "disagree": 0}, "on_each_pair's_order": {"agree": 1, "disagree": 0}, "mean_difference": 0.315, "mean_absolute_difference_as_percent_of_the_mean_size": 31.8, "mean_absolute_difference_in_changes_between_members_as_percent_of_their_mean_size": 277.3}}}, {"quantity": "the barrier, as the rise from the reactants to the highest of them, the top and the products, in eV", "methods_and_checks": ["Plane-wave PAW DFT. rev-vdW-DF2 made the structures and vibrations, from starts that learned potentials proposed, and r²SCAN+rVV10, optB88-vdW and RPBE are single points on those structures. optB88-vdW is close kin to rev-vdW-DF2, so their agreement shows little, and RPBE has no dispersion, so it binds large fragments too weakly. A star marks what is adsorbed. Each fragment is alone in its cell on a clean face, where a film that grows is crowded and rough. Energies are electronic, with no zero-point energy unless they say so. Against 15 barriers of small molecules on Ru, Rh, Ir and NiAl, derived from measurements (three are those of functionals that match molecular beams, one of them RPBE), the mean absolute error was 0.41 eV (46% of the mean size) in rev-vdW-DF2, 0.50 (55%) in r²SCAN+rVV10, 0.35 (39%) in optB88-vdW and 0.16 (18%) in RPBE. On average rev-vdW-DF2 put the 7 from the gas 0.56 eV (77%) too low, the 5 splittings on the surface 0.29 eV (31%) too low and the 3 recombinations 0.28 eV (22%) too high. In rev-vdW-DF2, 29 differences between them of over 0.2 eV (0.87 on average) were 58% off, and 86% had the right sign. So rev-vdW-DF2 missed our pass mark (0.2 eV and 25%, with differences under 50% off and 85% right in sign). RPBE met it. Trends between faces are barely tested. No measured case had a halogen, a precursor or a large ligand, or was on Mo or a silicide. In all 26 whole reactions that were checked against tabulated enthalpies (of metal halides, carbonyls and RuO₄), all four methods put the way from the gaseous precursor to the film too far uphill, by a mean 1.6 to 1.9 eV a molecule (47% to 57% of the mean size). Their spread doesn't show this error, and how it's shared among the steps is unknown."], "members": [{"member": "Al₃Sc(111)", "note": "On the lowest proposed path DFT found no saddle, and its start relaxed straight to the products. ScCp3* is taken as it lands from the gas, with no full bond from its Sc to the slab. A form with one may be much lower, and may be the one in which it lands on another face.", "rev-vdW-DF2": 0.22, "r²SCAN+rVV10": 0.27, "optB88-vdW": 0.2, "RPBE": 0.48}, {"member": "ScSi(010)", "note": "On the lowest proposed path DFT couldn't converge this step's saddle, so the barrier is only an estimate, which may be too high or too low. ScCp3* is taken as it lands from the gas, with no full bond from its Sc to the slab. A form with one may be much lower, and may be the one in which it lands on another face. ScCp3* has a ring that lies on the slab, and holds its Sc by only one carbon, so it's well on the way to splitting.", "rev-vdW-DF2": 0.04, "r²SCAN+rVV10": 0.04, "optB88-vdW": 0.02, "RPBE": 0.0}], "agreement": {"margin": 0.05, "all methods but RPBE": {"on_each_member's_sign": {"agree": 1, "disagree": 0, "too_close_to_tell": 1}, "on_each_pair's_order": {"agree": 1, "disagree": 0}}, "all methods": {"on_each_member's_sign": {"agree": 1, "disagree": 0, "too_close_to_tell": 1}, "on_each_pair's_order": {"agree": 1, "disagree": 0}}, "r²SCAN+rVV10 against rev-vdW-DF2": {"on_each_member's_sign": {"agree": 1, "disagree": 0, "too_close_to_tell": 1}, "on_each_pair's_order": {"agree": 1, "disagree": 0}, "mean_difference": 0.025, "mean_absolute_difference_as_percent_of_the_mean_size": 19.2, "mean_absolute_difference_in_changes_between_members_as_percent_of_their_mean_size": 27.8}, "optB88-vdW against rev-vdW-DF2": {"on_each_member's_sign": {"agree": 1, "disagree": 0, "too_close_to_tell": 1}, "on_each_pair's_order": {"agree": 1, "disagree": 0}, "mean_difference": -0.02, "mean_absolute_difference_as_percent_of_the_mean_size": 15.4, "mean_absolute_difference_in_changes_between_members_as_percent_of_their_mean_size": 0.0}, "RPBE against rev-vdW-DF2": {"on_each_member's_sign": {"agree": 1, "disagree": 0, "too_close_to_tell": 1}, "on_each_pair's_order": {"agree": 1, "disagree": 0}, "mean_difference": 0.11, "mean_absolute_difference_as_percent_of_the_mean_size": 115.4, "mean_absolute_difference_in_changes_between_members_as_percent_of_their_mean_size": 166.7}}}]}